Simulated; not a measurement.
{"formula": "K2Ca(CO3)2", "space_group": "R-3m", "property": "elastic stiffness", "method": {"name": "r²SCAN, from the stresses under strains of about 1% with the atoms relaxed, at 0 K", "program": "dft", "known_error": "In our tests of r²SCAN on semiconductors and insulators without moments, the bulk modulus was typically 6% from the measured one (167 crystals), and the shear modulus 4%, mostly too high (57)."}, "notes": ["The constants are the independent ones, in Voigt's notation, with x along a and y in the plane of a and b.", "The first three moduli are a polycrystal's, as Hill's means of Reuss's and Voigt's bounds, and they give the sound speeds and the Debye temperature. The hydrostatic bulk modulus is a single crystal's, in the limit of zero pressure. The minimum conductivity is Cahill's estimate of what vibrations alone would carry in the same solid fully disordered, at high temperature, and isn't the crystal's.", "An elastically stable crystal can still have unstable vibrations.", "The remaining notes are on the crystal's structure and ground state.", "The gap in r²SCAN is typically 20 to 30% too narrow, by our tests."], "caution": "Some of these results are doubtful; see the notes after them.", "structure": {"cell": {"a": 5.381, "c": 17.994}, "sites": [["K", "6c", 0, 0, 0.2088], ["Ca", "3a", 0, 0, 0], ["C", "6c", 0, 0, 0.4125], ["O", "18h", 0.1382, 0.8618, 0.5871]], "relaxed_in": "r²SCAN", "starting_structure": "a measured one from the Crystallography Open Database"}, "values": {"bulk_modulus_GPa": 53.2, "shear_modulus_GPa": 24.0, "young_modulus_GPa": 62.6, "poisson_ratio": 0.3, "elastically_stable": true, "elastic_constants_GPa": {"C11": 129, "C12": 41.2, "C13": 32.6, "C33": 54.4, "C44": 13.6, "C14": -5.0}, "density_g_per_cm3": 2.63, "hydrostatic_bulk_modulus_GPa": 48.0, "bulk_modulus_bounds_GPa": [48.0, 58.4], "shear_modulus_bounds_GPa": [20.0, 28.0], "universal_anisotropy_index": 2.2, "bulk_over_shear_modulus": 2.22, "young_moduli_along_x_y_z_GPa": [103, 103, 41.9], "linear_compressibilities_along_x_y_z_per_TPa": [3.05, 3.05, 14.7], "longitudinal_sound_speed_km_per_s": 5.69, "transverse_sound_speed_km_per_s": 3.02, "mean_sound_speed_km_per_s": 3.38, "debye_temperature_K": 420, "minimum_lattice_thermal_conductivity_W_per_m_K": 1.1}, "measured": ["The measured bulk modulus is 48.8 GPa, at 298 K, by x-ray diffraction under pressure, on a single crystal (Likhacheva et al., 2024).", "A bulk modulus that is fitted to volumes under pressure depends on how fast the fit lets it rise with pressure, and can be off by several per cent. At room temperature it also tends to lie below its value at 0 K.", "Measured: density 2.61 g/cm³ (buetschliite)."], "ground_state": {"method": "r²SCAN", "program": "dft", "energy_above_hull_meV_per_atom": 0, "magnetic_order": "none"}, "notes_on_the_results": {"notes": ["The crystal is so anisotropic that its polycrystal's shear modulus, and what follows from that, is only a rough guide."]}, "run_times": {"this_property": ["r²SCAN relaxation in a fixed cell for the elastic constants, 4 runs (11 atoms, 196 k-points, 6 steps): 9 to 18 s each on 16 vCPUs (AMD EPYC), summing to 57 s.", "r²SCAN relaxation in a fixed cell for the elastic constants (11 atoms, 196 k-points, 1 step): 9 s on 4 vCPUs (AMD EPYC).", "Together these used 16 vCPU-minutes."]}}